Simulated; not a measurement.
{"formula": "MgZr2N", "space_group": "R3m", "property": "plasma frequency and Fermi velocity", "method": {"name": "r²SCAN", "program": "The DFT code and BoltzTraP2 26.3.1", "known_error": "In our tests on 28 metals, its plasma frequencies missed the measured ones by 13% in the median and were mostly too high, most of all in the magnets Fe and FeSn, at 1.7 and 2.6 times the measured."}, "notes": ["BoltzTraP2 interpolated the bands from 776 irreducible k-points. The sums over the Fermi surface are at 300 K, without spin–orbit coupling. The plasma frequency is Drude's, unscreened. All electrons are taken to have one mean free path λ, which isn't calculated. Correlations that make electrons heavier are left out."], "structure": {"cell": {"a": 3.296, "c": 23.172}, "sites": [["Mg", "3a", 0, 0, 0], ["Zr", "3a", 0, 0, 0.2188], ["Zr", "3a", 0, 0, 0.4471], ["N", "3a", 0, 0, 0.8324]], "relaxed_in": "r²SCAN", "starting_structure": "a calculated one from the Alexandria database"}, "values": {"plasma_frequency_eV": 3.65, "rms_fermi_velocity_1e5_m_per_s": 4.09, "resistivity_times_mean_free_path_1e-16_ohm_m2": 16.0, "lowest_plasma_frequency_eV": 3.1, "highest_plasma_frequency_eV": 3.89, "resistivity_times_mean_free_path_along_best_axis_1e-16_ohm_m2": 14.4, "resistivity_times_mean_free_path_along_worst_axis_1e-16_ohm_m2": 20.6}, "ground_state": {"method": "r²SCAN", "program": "dft", "energy_above_hull_meV_per_atom": 74, "magnetic_order": "none"}, "notes_on_the_results": {"notes": ["The plasma frequency is 3.89 eV in the ab plane and 3.10 along c, with a root mean square of 3.65. On their own k-mesh, these sums have 0.55 states per eV and atom at the Fermi level.", "The resistivity times λ is 14.4 × 10⁻¹⁶ Ω m² in the ab plane and 20.6 along c, with a harmonic mean of 16.0."]}, "run_times": {"this_property": ["r²SCAN single point with band energies, 4 runs (4 atoms, 722 k-points): from 14 s (bands at 112 k-points) to 22 s (bands at 320 k-points) on 4 vCPUs (AMD EPYC), summing to 78 s.", "r²SCAN single point with band energies (4 atoms, 722 k-points, bands at 776 k-points): 10 s on 16 vCPUs (AMD EPYC).", "BoltzTraP2, band interpolation and Boltzmann transport, 3 runs (4 atoms, 3 bands): from 3 s (112 irreducible k-points) to 6 s (776 irreducible k-points) on 4 vCPUs (AMD EPYC), summing to 12 s.", "Together these used 8.7 vCPU-minutes."]}}